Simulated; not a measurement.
{"formula": "ScNi2P2", "space_group": "I4/mmm", "property": "relaxed structure and formation energy", "method": {"name": "r²SCAN", "program": "dft", "known_error": "On compounds other than oxides and halides in our tests, it missed measured formation enthalpies by 0.06 eV per atom and volumes by 1.6% on average. Its competing phases and elements may have used one too. Put on one zero, their energies agreed within 0.13 meV per atom in nine of ten, but about one magnetic run in fifty ended in another state."}, "notes": ["A learned potential took the relaxation's first steps, and DFT finished it. No distortion of lower symmetry was looked for, except any that an order of spins or orbitals brings, so the crystal may be unstable against one.", "The hull is built from a list of measured and predicted phases of these elements, in the same method. Most of those were relaxed by a learned potential and then loosely by DFT, which in a few left the potential's cell as it was.", "In our tests the cohesive energies of 22 transition metals missed by 0.4 eV per atom on average, and a compound carries its elements' errors in proportion.", "The states at the Fermi level are averaged over about 0.1 eV.", "The formation energy is relative to hcp Sc (ferromagnetic in r²SCAN, unlike the real metal; the moments lower that metal by about 40 meV per Sc atom), ferromagnetic fcc Ni and black P (measured enthalpies usually start from red P or else from white P, which lies higher).", "Our list of phases has no other structure of this formula, so none was compared."], "structure": {"cell": {"a": 3.738, "c": 9.235}, "sites": [["Sc", "2a", 0, 0, 0], ["Ni", "4d", 0, 0.5, 0.25], ["P", "4e", 0, 0, 0.3807]], "relaxed_in": "r²SCAN", "before_relaxation": {"source": "a calculated one from the Open Quantum Materials Database", "space_group": "I4/mmm", "cell": {"a": 3.751, "c": 9.3}, "sites": [["Sc", "2a", 0, 0, 0], ["Ni", "4d", 0, 0.5, 0.25], ["P", "4e", 0, 0, 0.3815]]}}, "values": {"formation_energy_eV_per_atom": -1.013, "energy_above_hull_meV_per_atom": 6, "cohesive_energy_eV_per_atom": 5.03, "band_gap_eV": 0.0, "states_at_fermi_level_per_eV_per_atom": 0.27, "unenhanced_sommerfeld_coefficient_mJ_per_K2_per_mol_of_atoms": 0.65, "density_g_per_cm3": 5.77, "volume_Å3_per_atom": 12.91, "magnetic_order": "none", "dimensions_of_bonding": 3, "is_polar": false, "nearest_neighbours_Å": {"P–P": 2.2, "Ni–P": 2.22, "Sc–P": 2.86}, "neighbours": {"Sc": "8 P at 2.86 Å and 8 Ni at 2.97 Å [2 more P at 3.52 Å]", "Ni": "4 P at 2.22 Å, 4 Ni at 2.64 Å and 4 Sc at 2.97 Å [NiP₄ tetrahedron, angles 107 to 114°]", "P": "1 P at 2.20 Å, 4 Ni at 2.22 Å and 4 Sc at 2.86 Å"}, "shortest_distances_of_other_pairs_Å": {"Sc–Sc": 3.74}, "lowest_mixture_of_other_formulas": [{"formula": "Sc2Ni12P7", "space_group": "P-6", "share_of_atoms": 0.663, "formation_energy_eV_per_atom": -0.796, "structure_is_from": "the Materials Project"}, {"formula": "ScP", "space_group": "Fm-3m", "share_of_atoms": 0.274, "formation_energy_eV_per_atom": -1.693, "structure_is_from": "the Materials Project"}, {"formula": "NiP2", "space_group": "Pnnm", "share_of_atoms": 0.063, "formation_energy_eV_per_atom": -0.436, "structure_is_by_analogy": true}], "energy_above_that_mixture_meV_per_atom": 6}, "notes_on_the_results": {"notes": ["Through its 8 P, Sc shares faces with 4 Sc, edges with 4 Sc and 8 Ni, and corners with 16 Ni. Through its 4 P, Ni shares edges with 4 Sc and 4 Ni, and corners with 8 Sc and 4 Ni (Ni–P–Ni 114°).", "The relaxed crystal is itself among the listed phases, one built by analogy with a form of YNi₂P₂.", "No lower state came from starting with parallel spins."]}, "run_times": {"relaxation_and_ground_state": ["The learned potential PET-OMat, first guess at the structure, which DFT may not use (5 atoms): 9 s on 4 vCPUs (AMD EPYC).", "r²SCAN single point, 5 runs (5 atoms): from 5 s (512 k-points, light settings) to 9 s (1,600 k-points) on 4 vCPUs (AMD EPYC), summing to 35 s.", "r²SCAN relaxation (5 atoms, 576 k-points, 6 steps): 12 s on 4 vCPUs (AMD EPYC).", "r²SCAN single point with band energies (5 atoms, 864 k-points, bands at 284 k-points): 7 s on 4 vCPUs (AMD EPYC).", "Together these used 4.2 vCPU-minutes."]}}